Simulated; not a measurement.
{"formula": "Ti2VRu", "space_group": "P4/mmm", "property": "relaxed structure and formation energy", "method": {"name": "r²SCAN", "program": "dft", "known_error": "On magnetic metals in our tests, it missed measured formation enthalpies by 0.08 eV per atom and volumes by 2% on average. Its competing phases and elements may have used any of our builds. Put on one zero, their energies agreed within 0.13 meV per atom in nine of ten, but about one magnetic run in fifty ended in another state."}, "notes": ["A learned potential took the relaxation's first steps, and DFT finished it. No distortion of lower symmetry was looked for, except any that an order of spins or orbitals brings, so the crystal may be unstable against one.", "The hull is built from a list of measured and predicted phases of these elements, in the same method. Most of those were relaxed by a learned potential and then loosely by DFT, which in a few left the potential's cell as it was.", "In our tests the cohesive energies of 22 transition metals missed by 0.4 eV per atom on average, and a compound carries its elements' errors in proportion.", "The states at the Fermi level are averaged over about 0.1 eV.", "The formation energy is relative to ω-Ti (lower in r²SCAN than its usual form), bcc V and hcp Ru.", "r²SCAN can give a metal moments that are too large, or that the real one lacks, and can choose the wrong order."], "values": {"formation_energy_eV_per_atom": -0.456, "energy_above_hull_meV_per_atom": 0, "cohesive_energy_eV_per_atom": 5.54, "band_gap_eV": 0.0, "states_at_fermi_level_per_eV_per_atom": 0.7, "unenhanced_sommerfeld_coefficient_mJ_per_K2_per_mol_of_atoms": 1.66, "density_g_per_cm3": 6.77, "volume_Å3_per_atom": 15.18, "magnetic_order": "antiferromagnetic", "kind_of_order_is_decided_in_this_method": true, "net_moment_μB_per_formula_unit": 0.0, "dimensions_of_bonding": 3, "is_polar": false, "nearest_neighbours_Å": {"Ti–Ru": 2.67, "Ti–V": 2.74}, "neighbours": {"Ti": "4 Ru at 2.67 Å, 4 V at 2.74 Å and 6 Ti (1 at 3.02, 4 at 3.11 and 1 at 3.27 Å)", "V": "8 Ti at 2.74 Å, 4 V at 3.11 Å and 2 Ru at 3.14 Å", "Ru": "8 Ti at 2.67 Å, 4 Ru at 3.11 Å and 2 V at 3.14 Å"}, "lowest_mixture_of_other_formulas": [{"formula": "Ti2V2Ru", "space_group": "I4/mmm", "share_of_atoms": 0.625, "formation_energy_eV_per_atom": -0.356, "structure_is_from": "Alexandria"}, {"formula": "Ti2Ru", "space_group": "Cmcm", "share_of_atoms": 0.375, "formation_energy_eV_per_atom": -0.573, "structure_is_from": "OQMD"}], "energy_above_that_mixture_meV_per_atom": -19}, "structure": {"cell": {"a": 3.108, "c": 6.288}, "sites": [["Ti", "2g", 0, 0, 0.2598], ["V", "1c", 0.5, 0.5, 0], ["Ru", "1d", 0.5, 0.5, 0.5]], "relaxed_in": "r²SCAN", "before_relaxation": {"source": "a calculated one from the Alexandria database", "space_group": "P4/mmm", "cell": {"a": 3.062, "c": 6.359}, "sites": [["Ti", "2g", 0, 0, 0.2566], ["V", "1c", 0.5, 0.5, 0], ["Ru", "1d", 0.5, 0.5, 0.5]]}}, "notes_on_the_results": {"notes": ["Another structure of this formula, one built by analogy with a form of Ti₂VOs, in space group Fm-3m, lies 15 meV per atom above the crystal."]}, "run_times": {"relaxation_and_ground_state": ["The learned potential PET-OMat, first guess at the structure, which DFT may not use (4 atoms): 13 s on 4 vCPUs (AMD EPYC).", "r²SCAN single point, 10 runs: from 6 s (4 atoms, 512 k-points, light settings) to 31 s (8 atoms, 800 k-points, spin-polarised) on 4 vCPUs (AMD EPYC), summing to 2.5 min.", "r²SCAN single point (16 atoms, 128 k-points, spin-polarised, light settings): 12 s on 16 vCPUs (AMD EPYC).", "r²SCAN relaxation (4 atoms, 576 k-points, spin-polarised, 9 steps): 27 s on 4 vCPUs (AMD EPYC).", "r²SCAN relaxation, 4 runs (spin-polarised): from 9 s (8 atoms, 288 k-points, 6 steps) to 15 s (8 atoms, 800 k-points, 4 steps) on 16 vCPUs (AMD EPYC), summing to 49 s.", "r²SCAN single point with band energies (8 atoms, 800 k-points, bands at 172 k-points, spin-polarised): 13 s on 16 vCPUs (AMD EPYC).", "Together these used 32 vCPU-minutes."]}}